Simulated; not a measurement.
{"formula": "Ba3Ag4Al4", "space_group": "I-43m", "property": "magnetic ground state among collinear orders", "method": {"name": "r²SCAN", "program": "dft", "known_error": "On metals with no moment on V to Ni or in an f shell in our tests, it told rightly whether a magnet has a net moment or is an antiferromagnet in 4 of 7, gave moments to 7 of 18 that have no magnetic order, and made weak magnets' moments several times too large. Its competing phases and elements may have used any of our builds. Put on one zero, their energies agreed within 0.13 meV per atom in nine of ten, but about one magnetic run in fifty ended in another state."}, "notes": ["The moments are spins alone, and a site's is that within a sphere whose radius is about 0.4 of its atom's shortest bond.", "This is the lowest state found from five collinear starts."], "caution": "Some of these results are doubtful; see the notes after them.", "values": {"magnetic_order": "ferromagnetic", "kind_of_order_is_decided_in_this_method": false, "net_moment_μB_per_formula_unit": 0.79, "magnetisation_T": 0.032, "site_moments_μB": {"Ba": 0.04}, "spin_polarisation_at_fermi_level_percent": -10}, "structure": {"cell": {"a": 8.318}, "sites": [["Ba", "6b", 0, 0.5, 0.5], ["Ag", "8c", 0.1923, 0.1923, 0.1923], ["Al", "8c", 0.3757, 0.3757, 0.3757]], "relaxed_in": "r²SCAN", "starting_structure": "a calculated one from the Alexandria database"}, "ground_state": {"method": "r²SCAN", "program": "dft", "energy_above_hull_meV_per_atom": 60}, "notes_on_the_results": {"notes": ["Its moments are too faint for the states to be ranked, so the kind of order isn't decided.", "The polarisation is averaged over about 0.1 eV, and is negative since it favours the minority spin.", "Another structure of this formula, one built by analogy with a form of Ba₃Pt₄Al₄, in space group Cmcm, lies 46 meV per atom below the crystal.", "DFT often gives a metal weak moments that the real one lacks, so this one's may not be real."]}}